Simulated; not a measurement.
{"formula": "LaSeF", "space_group": "P6_3/mmc", "property": "point defect", "of": {"defect": "O on F's site"}, "method": {"name": "r²SCAN supercell at one k-point, searched from several starting structures in PBEsol, corrected for its size, and set against HSE06's band edges", "program": "VASP 6.6.1, with our DFT code for the band edges and the permittivity, and pydefect 0.10.1 for the correction", "known_error": "Twenty-four acceptors' levels were 0.26 eV from measured ones on average, and mostly too deep; formation energies were 0.5 eV off for Schottky and Frenkel pairs, nearly all in halides, and a like calculation of neutral oxygen vacancies was 0.8 eV off."}, "notes": ["Charges from +1 to −1 were calculated, in a supercell of 48 atoms whose images lie 11.0 Å apart. There, at one mean-value k-point, away from Γ, VASP relaxed eight defect structures with PBEsol, and then, with r²SCAN, the best at each charge that the defect held. A relaxation stops, often at its first step in the second functional, once it is predicted to gain under 4 meV more in the first or 8 meV in the second, and that gain is counted. One that runs out of steps may have up to 50 meV left. The size correction (after Kumagai and Oba) uses a static permittivity of 18 to 21 by axis.", "Only the nearest neighbours are listed, so longer bonds may be left out.", "The remaining notes are on the crystal's structure and ground state.", "The gap in r²SCAN is typically 20 to 30% too narrow, by our tests."], "caution": "Some of these results are doubtful; see the notes after them.", "values": {"stable_charges": null, "transition_levels": null, "formation_energy_with_fermi_level_at_valence_band_top_eV": null, "formation_energy_with_fermi_level_in_mid_gap_eV": null}, "structure": {"cell": {"a": 4.223, "c": 8.247}, "sites": [["La", "2c", "1/3", "2/3", 0.25], ["Se", "2a", 0, 0, 0], ["F", "2d", "1/3", "2/3", 0.75]], "relaxed_in": "r²SCAN", "starting_structure": "a calculated one from the Materials Project"}, "ground_state": {"method": "r²SCAN", "program": "our DFT code", "energy_above_hull_meV_per_atom": 0, "magnetic_order": "none"}, "notes_on_the_results": {"notes": ["The band edges are HSE06's, by our DFT code, 2.6 eV apart. Aligned by the mean electrostatic potential, HSE06's valence-band top lies 0.30 eV below r²SCAN's, and its conduction-band bottom 0.17 eV above r²SCAN's, whose gap is 2.16 eV with the supercell's settings. Unless it is said below, a deep level stays put while those edges move, so its depth changes by that edge's shift.", "The defect's levels aren't settled, since at a charge of +1 the whole cell rearranged. Started from the same rearrangement, the perfect supercell gains nothing that matters in PBEsol, so the rearrangement is the defect's own, and reaches too far for this cell.", "The study goes on without counting those runs of the defect, so none of the numbers below is settled. That leaves no calculated state at a charge of +1, though one there may be stable. It may lie far lower, so any formation energy below may be far too high, and any charge beyond those that were calculated is a guess. As the Fermi level rises through the gap, the defect's charge goes from 0 to −1. (0/−1) lies 0.27 eV above the valence-band top and 2.35 eV below the conduction-band bottom: its hole traps itself on a single O (one with 3 La neighbours). That comes from the closed shell's own orbital, counted from the band edge, which avoids the self-interaction that spreads such a carrier. This level moves with that edge, so HSE06's shift is no part of its depth. In our tests a carrier that spreads this far over its neighbours came out 0.2 to 0.3 eV too deep in a cell of the usual size. So this acceptor may really be shallow.", "At a charge of −1, it has 3 La at 2.28 Å, where F had 3 La at 2.44 Å. At a charge of 0 the defect has the trapped hole. 47% of its orbital is on one O, with 21% in all on two Se nearby. The O's 3 bonds to La, of 2.28 Å, lengthen by 0.09 Å.", "Formation energy, not settled: 0.30 eV with the Fermi level in mid-gap (1.34 eV at the valence-band top and −1.01 eV at the conduction-band bottom), under the conditions of growth that favour the defect most, with chemical potentials, counted from the elements at 0 K, of −2.74 eV for O and −4.13 eV for F, in equilibrium with solid LaSe₂ from the Materials Project and solid La₂OSeF₂ from OQMD. Where the energy is below zero, the defect would form until it had moved the Fermi level.", "At a charge of 0 the defect can capture an electron from the conduction-band bottom, which frees 2.35 eV. Its luminescence isn't settled, since its levels aren't, so these numbers are only for information. The atoms then move, by 2.4 amu^½ Å in mass-weighted distance, and give 0.52 eV to phonons, so the emission peaks at 1.83 eV. Of that relaxation, 0.21 eV is the correction for the cell's size, mostly for the ions' polarisation beyond it. The motion and its forces are only those within the cell. By the forces that set off that motion, the phonons' mean energy is 23 meV, and so the Huang–Rhys factor is 23. That makes the band 0.26 eV wide at half its height in the cold, and 0.40 eV at 300 K. The two states' parabolas cross 1.6 eV up, which is the classical barrier to capture without light. Any error in HSE06's gap passes into these energies.", "At a charge of +1 at least one starting structure didn't settle, or rearranged the whole cell, and is left out. Much of the conduction-band bottom lies on La, whose 4f levels r²SCAN misplaces, so the defect's levels are less sure than usual.", "These further numbers aren't settled. A state at a charge of +1 isn't counted, since the whole cell rearranged. If it is counted, then by r²SCAN's own states, at +1 and −1, without the trapped one, the uncounted state at a charge of +1 misses being stable by 0.98 eV.", "The remaining notes are on the crystal's structure and ground state.", "Only estimates put some other structures of this formula higher, so one may still be lower. They rest partly on a stored DFT result in our DFT code's r²SCAN+D4, shifted by a fit to the scale of our DFT code's r²SCAN, and partly on structures that a learned potential relaxed, and DFT didn't."]}, "run_times": {"this_property": ["Our DFT code, r²SCAN single point (6 atoms, 108 k-points): 6 s on 4 vCPUs (AMD EPYC).", "Our DFT code, HSE06 single point (6 atoms, 108 k-points): 20 s on 16 vCPUs (AMD EPYC).", "Our DFT code, r²SCAN single point with band energies (6 atoms, 196 k-points, bands at 4 k-points): 6 s on 4 vCPUs (AMD EPYC).", "Our DFT code, r²SCAN DFPT Γ-point phonons, permittivity and Born charges with their ground state (6 atoms, 196 k-points, further k-points of its own for the field's response): 24 s on 16 vCPUs (AMD EPYC).", "pydefect, finite-size charge corrections, 16 runs: 2 to 3 s each on 4 vCPUs, summing to 39 s.", "Its runs, timed or not, include those on the perfect crystal, and any on an element, but not those behind its hull of competing phases."]}}